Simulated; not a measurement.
{"formula": "MgAu6", "space_group": "P4/mmm", "property": "electric field gradients and quadrupole couplings", "method": {"name": "r²SCAN", "program": "dft", "known_error": "These runs use's own PAW data, which differ from the ground state's."}, "notes": ["The gradients are for atoms at rest. Vzz is the tensor's principal value of largest size. A coupling is the size of eQVzz/h, for the isotope's tabulated quadrupole moment Q (Stone, IAEA, INDC(NDS)-0833, 2021). A site's number counts its element's sites in the structure's order.", "Spin–orbit coupling is left out, which can move the gradients at and beside Au. In our tests it moved some heavy elements' by next to nothing, and Bi's in Bi₂Se₃ by over half."], "caution": "Some of these results are doubtful; see the notes after them.", "values": {"sites": {"Mg": {"Vzz_1e21_V_per_m2": -0.2, "asymmetry": 0.0, "isotope": "25Mg", "quadrupole_coupling_size_MHz": 0.971, "highest_NQR_line_MHz": 0.291}, "Au1": {"Vzz_1e21_V_per_m2": -14.4, "asymmetry": 0.0, "Vzz_axis": "along c", "isotope": "197Au", "quadrupole_coupling_size_MHz": 190, "highest_NQR_line_MHz": 95.1}, "Au2": {"Vzz_1e21_V_per_m2": -17.1, "asymmetry": 0.0, "Vzz_axis": "along c", "isotope": "197Au", "quadrupole_coupling_size_MHz": 226, "highest_NQR_line_MHz": 113}, "Au3": {"Vzz_1e21_V_per_m2": 9.54, "asymmetry": 0.38, "Vzz_axis": "along c", "isotope": "197Au", "quadrupole_coupling_size_MHz": 126, "highest_NQR_line_MHz": 64.5}}}, "structure": {"cell": {"a": 4.02, "c": 8.124}, "sites": [["Mg", "1a", 0, 0, 0], ["Au", "1b", 0, 0, 0.5], ["Au", "1c", 0.5, 0.5, 0], ["Au", "4i", 0, 0.5, 0.2565]], "relaxed_in": "r²SCAN", "starting_structure": "a calculated one from the Alexandria database"}, "ground_state": {"method": "r²SCAN", "program": "dft", "energy_above_hull_meV_per_atom": 65, "magnetic_order": "none"}, "notes_on_the_results": {"notes": ["By Löwdin's projections in the DFT code, Au1's d orbitals hold 9.79 electrons, and dxy + dx²−y² − (dxz + dyz)/2 − dz² is +0.04, with z along the axis of Vzz; Au2's d orbitals hold 9.81 electrons, and dxy + dx²−y² − (dxz + dyz)/2 − dz² is +0.02, with z along the axis of Vzz; Au3's d orbitals hold 9.78 electrons, and dxy + dx²−y² − (dxz + dyz)/2 − dz² is −0.02, with z along the axis of Vzz. These counts move charge from anions to cations, so they compare only between sites with like neighbours, and to about 0.03 electron. A positive imbalance makes Vzz more positive, but uneven p orbitals, which aren't counted, often outweigh it.", "The gradient at Au1, Au2 and Au3 is less sure than the known error says. Those of linear gold(I) were 11 to 38% too small, and those of square-planar gold(III) up to 1.9 mm/s off, most of all where the measured one is near zero.", "At Mg, a coarser mesh of k-points may change the gradient by up to a quarter, or by 0.04 × 10²¹ V/m² where it is small.", "The remaining notes are on the crystal's structure and ground state.", "Another structure of this formula, one from our own calculations in space group C2/m, lies 64 meV per atom below the crystal."]}, "run_times": {"this_property": ["r²SCAN single point with electric field gradients (7 atoms, 2,800 k-points): 75 s on 4 vCPUs (Intel Xeon).", "r²SCAN single point with electric field gradients on a coarser k-mesh as a check (7 atoms, 1,440 k-points): 32 s on 4 vCPUs (Intel Xeon).", "r²SCAN single point (7 atoms, 648 k-points): 18 s on 4 vCPUs (AMD EPYC).", "Together these used 8.3 vCPU-minutes."]}}